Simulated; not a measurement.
{"series": "A free film of ZrO2, 6 layers of cations thick, with 4 in each, at its crystal's own lattice, with 2 × (H2O taken up) on each face of the cell, doped with 1 × (1 La for Zr and 1 interstitial H) in the cell", "what_changes": "the phase and its face", "about": "These values are gathered from the members' own records, and the series may have further members that aren't given here. A pair of members is compared in the methods that have both. The methods disagree on it if two put it in opposite orders, each by more than any stated margin, and it's otherwise too close to tell if one is within that margin. Signs are counted likewise. A percentage is null where the mean size is within the margin. Agreement between methods doesn't show that they're right.", "quantities": [{"quantity": "the segregation energy from the middle to the top layer, in eV for each atom of the first-named dopant", "methods_and_checks": ["Single points, in VASP unless another code is named, on r²SCAN+rVV10 structures that the learned potential PET-MAD searched, at 0 K with static nuclei. One-shot HSE06 is HSE06's energy and levels on r²SCAN+rVV10's orbitals, without self-consistency. Each member is in the lowest form that was found to keep its phase and its dopants' depth, and their sites in those needn't be alike. r²SCAN+rVV10's segregation energies, against 4 estimated from annealed surfaces (Y in ZrO2 and Al2O3, Ca in MgO and Mg in Al2O3): 143% off on average (our mark is 50%), and 3 are too large in size; 4 of 4 have the right sign. This missed our marks. Their trends across dopants, and the solution energies, are unchecked. A search with twice the effort, from another seed, found a lower form, by over 0.05 eV a cell, in 3 of 35 of the dopants' depths that keep their phase. The largest gain was 1.05 eV a cell, or 70% of their mean solution energy."], "members": [{"member": "monoclinic (P2₁/c), (-111)", "r²SCAN+rVV10": -1.453, "r²SCAN": -1.511, "PBEsol": -1.43, "LDA": -1.393, "one-shot HSE06": -1.647}, {"member": "tetragonal (P4₂/nmc), (101)", "note": "Its record lists doubts.", "r²SCAN+rVV10": -1.773, "r²SCAN": -1.596, "PBEsol": -1.769, "LDA": -2.22, "one-shot HSE06": -1.674}], "agreement": {"margin": 0.03, "all methods": {"on_each_member's_sign": {"agree": 2, "disagree": 0}, "on_each_pair's_order": {"agree": 0, "disagree": 0, "too_close_to_tell": 1}}, "r²SCAN against r²SCAN+rVV10": {"on_each_member's_sign": {"agree": 2, "disagree": 0}, "on_each_pair's_order": {"agree": 1, "disagree": 0}, "mean_difference": 0.0595, "mean_absolute_difference_as_percent_of_the_mean_size": 7.3, "mean_absolute_difference_in_changes_between_members_as_percent_of_their_mean_size": 73.4}, "PBEsol against r²SCAN+rVV10": {"on_each_member's_sign": {"agree": 2, "disagree": 0}, "on_each_pair's_order": {"agree": 1, "disagree": 0}, "mean_difference": 0.0135, "mean_absolute_difference_as_percent_of_the_mean_size": 0.8, "mean_absolute_difference_in_changes_between_members_as_percent_of_their_mean_size": 5.9}, "LDA against r²SCAN+rVV10": {"on_each_member's_sign": {"agree": 2, "disagree": 0}, "on_each_pair's_order": {"agree": 1, "disagree": 0}, "mean_difference": -0.194, "mean_absolute_difference_as_percent_of_the_mean_size": 15.7, "mean_absolute_difference_in_changes_between_members_as_percent_of_their_mean_size": 158.4}, "one-shot HSE06 against r²SCAN+rVV10": {"on_each_member's_sign": {"agree": 2, "disagree": 0}, "on_each_pair's_order": {"agree": 0, "disagree": 0, "too_close_to_tell": 1}, "mean_difference": -0.0475, "mean_absolute_difference_as_percent_of_the_mean_size": 9.1, "mean_absolute_difference_in_changes_between_members_as_percent_of_their_mean_size": 91.6}}}, {"quantity": "the segregation energy from the middle to the second layer, in eV for each atom of the first-named dopant", "methods_and_checks": ["Single points, in VASP unless another code is named, on r²SCAN+rVV10 structures that the learned potential PET-MAD searched, at 0 K with static nuclei. One-shot HSE06 is HSE06's energy and levels on r²SCAN+rVV10's orbitals, without self-consistency. Each member is in the lowest form that was found to keep its phase and its dopants' depth, and their sites in those needn't be alike. r²SCAN+rVV10's segregation energies, against 4 estimated from annealed surfaces (Y in ZrO2 and Al2O3, Ca in MgO and Mg in Al2O3): 143% off on average (our mark is 50%), and 3 are too large in size; 4 of 4 have the right sign. This missed our marks. Their trends across dopants, and the solution energies, are unchecked. A search with twice the effort, from another seed, found a lower form, by over 0.05 eV a cell, in 3 of 35 of the dopants' depths that keep their phase. The largest gain was 1.05 eV a cell, or 70% of their mean solution energy."], "members": [{"member": "monoclinic (P2₁/c), (-111)", "r²SCAN+rVV10": -0.055, "r²SCAN": -0.116, "PBEsol": -0.157, "LDA": -0.174, "one-shot HSE06": -0.217}, {"member": "tetragonal (P4₂/nmc), (101)", "note": "Its record lists doubts.", "r²SCAN+rVV10": -0.459, "r²SCAN": -0.417, "PBEsol": -0.6, "LDA": -0.782, "one-shot HSE06": -0.496}], "agreement": {"margin": 0.03, "all methods": {"on_each_member's_sign": {"agree": 2, "disagree": 0}, "on_each_pair's_order": {"agree": 1, "disagree": 0}}, "r²SCAN against r²SCAN+rVV10": {"on_each_member's_sign": {"agree": 2, "disagree": 0}, "on_each_pair's_order": {"agree": 1, "disagree": 0}, "mean_difference": -0.0095, "mean_absolute_difference_as_percent_of_the_mean_size": 20.0, "mean_absolute_difference_in_changes_between_members_as_percent_of_their_mean_size": 25.5}, "PBEsol against r²SCAN+rVV10": {"on_each_member's_sign": {"agree": 2, "disagree": 0}, "on_each_pair's_order": {"agree": 1, "disagree": 0}, "mean_difference": -0.121, "mean_absolute_difference_as_percent_of_the_mean_size": 47.3, "mean_absolute_difference_in_changes_between_members_as_percent_of_their_mean_size": 9.7}, "LDA against r²SCAN+rVV10": {"on_each_member's_sign": {"agree": 2, "disagree": 0}, "on_each_pair's_order": {"agree": 1, "disagree": 0}, "mean_difference": -0.221, "mean_absolute_difference_as_percent_of_the_mean_size": 86.0, "mean_absolute_difference_in_changes_between_members_as_percent_of_their_mean_size": 50.5}, "one-shot HSE06 against r²SCAN+rVV10": {"on_each_member's_sign": {"agree": 2, "disagree": 0}, "on_each_pair's_order": {"agree": 1, "disagree": 0}, "mean_difference": -0.0995, "mean_absolute_difference_as_percent_of_the_mean_size": 38.7, "mean_absolute_difference_in_changes_between_members_as_percent_of_their_mean_size": 30.9}}}, {"quantity": "the segregation energy from the second to the top layer, in eV for each atom of the first-named dopant", "methods_and_checks": ["Single points, in VASP unless another code is named, on r²SCAN+rVV10 structures that the learned potential PET-MAD searched, at 0 K with static nuclei. One-shot HSE06 is HSE06's energy and levels on r²SCAN+rVV10's orbitals, without self-consistency. Each member is in the lowest form that was found to keep its phase and its dopants' depth, and their sites in those needn't be alike. r²SCAN+rVV10's segregation energies, against 4 estimated from annealed surfaces (Y in ZrO2 and Al2O3, Ca in MgO and Mg in Al2O3): 143% off on average (our mark is 50%), and 3 are too large in size; 4 of 4 have the right sign. This missed our marks. Their trends across dopants, and the solution energies, are unchecked. A search with twice the effort, from another seed, found a lower form, by over 0.05 eV a cell, in 3 of 35 of the dopants' depths that keep their phase. The largest gain was 1.05 eV a cell, or 70% of their mean solution energy."], "members": [{"member": "monoclinic (P2₁/c), (-111)", "r²SCAN+rVV10": -1.398, "r²SCAN": -1.396, "PBEsol": -1.273, "LDA": -1.22, "one-shot HSE06": -1.43}, {"member": "tetragonal (P4₂/nmc), (101)", "note": "Its record lists doubts.", "r²SCAN+rVV10": -1.314, "r²SCAN": -1.179, "PBEsol": -1.169, "LDA": -1.438, "one-shot HSE06": -1.177}], "agreement": {"margin": 0.03, "all methods": {"on_each_member's_sign": {"agree": 2, "disagree": 0}, "on_each_pair's_order": {"agree": 0, "disagree": 1}}, "r²SCAN against r²SCAN+rVV10": {"on_each_member's_sign": {"agree": 2, "disagree": 0}, "on_each_pair's_order": {"agree": 1, "disagree": 0}, "mean_difference": 0.0685, "mean_absolute_difference_as_percent_of_the_mean_size": 5.1, "mean_absolute_difference_in_changes_between_members_as_percent_of_their_mean_size": 158.3}, "PBEsol against r²SCAN+rVV10": {"on_each_member's_sign": {"agree": 2, "disagree": 0}, "on_each_pair's_order": {"agree": 1, "disagree": 0}, "mean_difference": 0.135, "mean_absolute_difference_as_percent_of_the_mean_size": 10.0, "mean_absolute_difference_in_changes_between_members_as_percent_of_their_mean_size": 23.8}, "LDA against r²SCAN+rVV10": {"on_each_member's_sign": {"agree": 2, "disagree": 0}, "on_each_pair's_order": {"agree": 0, "disagree": 1}, "mean_difference": 0.027, "mean_absolute_difference_as_percent_of_the_mean_size": 11.1, "mean_absolute_difference_in_changes_between_members_as_percent_of_their_mean_size": 359.5}, "one-shot HSE06 against r²SCAN+rVV10": {"on_each_member's_sign": {"agree": 2, "disagree": 0}, "on_each_pair's_order": {"agree": 1, "disagree": 0}, "mean_difference": 0.0525, "mean_absolute_difference_as_percent_of_the_mean_size": 6.2, "mean_absolute_difference_in_changes_between_members_as_percent_of_their_mean_size": 201.2}}}, {"quantity": "the solution energy in the middle, against the dopants' and the host's own compounds and free H2O at 0 K, in eV for each atom of the first-named dopant", "methods_and_checks": ["Single points, in VASP unless another code is named, on r²SCAN+rVV10 structures that the learned potential PET-MAD searched, at 0 K with static nuclei. One-shot HSE06 is HSE06's energy and levels on r²SCAN+rVV10's orbitals, without self-consistency. Each member is in the lowest form that was found to keep its phase and its dopants' depth, and their sites in those needn't be alike. r²SCAN+rVV10's segregation energies, against 4 estimated from annealed surfaces (Y in ZrO2 and Al2O3, Ca in MgO and Mg in Al2O3): 143% off on average (our mark is 50%), and 3 are too large in size; 4 of 4 have the right sign. This missed our marks. Their trends across dopants, and the solution energies, are unchecked. A search with twice the effort, from another seed, found a lower form, by over 0.05 eV a cell, in 3 of 35 of the dopants' depths that keep their phase. The largest gain was 1.05 eV a cell, or 70% of their mean solution energy."], "members": [{"member": "monoclinic (P2₁/c), (-111)", "r²SCAN+rVV10": 0.723, "r²SCAN": 0.849, "PBEsol": 0.687, "LDA": 0.421, "one-shot HSE06": 0.968}, {"member": "tetragonal (P4₂/nmc), (101)", "note": "Its record lists doubts.", "r²SCAN+rVV10": 0.137, "r²SCAN": 0.082, "PBEsol": 0.078, "LDA": 0.109, "one-shot HSE06": 0.106}], "agreement": {"margin": 0.03, "all methods": {"on_each_member's_sign": {"agree": 2, "disagree": 0}, "on_each_pair's_order": {"agree": 1, "disagree": 0}}, "r²SCAN against r²SCAN+rVV10": {"on_each_member's_sign": {"agree": 2, "disagree": 0}, "on_each_pair's_order": {"agree": 1, "disagree": 0}, "mean_difference": 0.0355, "mean_absolute_difference_as_percent_of_the_mean_size": 21.0, "mean_absolute_difference_in_changes_between_members_as_percent_of_their_mean_size": 30.9}, "PBEsol against r²SCAN+rVV10": {"on_each_member's_sign": {"agree": 2, "disagree": 0}, "on_each_pair's_order": {"agree": 1, "disagree": 0}, "mean_difference": -0.0475, "mean_absolute_difference_as_percent_of_the_mean_size": 11.0, "mean_absolute_difference_in_changes_between_members_as_percent_of_their_mean_size": 3.9}, "LDA against r²SCAN+rVV10": {"on_each_member's_sign": {"agree": 2, "disagree": 0}, "on_each_pair's_order": {"agree": 1, "disagree": 0}, "mean_difference": -0.165, "mean_absolute_difference_as_percent_of_the_mean_size": 38.4, "mean_absolute_difference_in_changes_between_members_as_percent_of_their_mean_size": 46.8}, "one-shot HSE06 against r²SCAN+rVV10": {"on_each_member's_sign": {"agree": 2, "disagree": 0}, "on_each_pair's_order": {"agree": 1, "disagree": 0}, "mean_difference": 0.107, "mean_absolute_difference_as_percent_of_the_mean_size": 32.1, "mean_absolute_difference_in_changes_between_members_as_percent_of_their_mean_size": 47.1}}}, {"quantity": "the solution energy in the top layer, against the dopants' and the host's own compounds and free H2O at 0 K, in eV for each atom of the first-named dopant", "methods_and_checks": ["Single points, in VASP unless another code is named, on r²SCAN+rVV10 structures that the learned potential PET-MAD searched, at 0 K with static nuclei. One-shot HSE06 is HSE06's energy and levels on r²SCAN+rVV10's orbitals, without self-consistency. Each member is in the lowest form that was found to keep its phase and its dopants' depth, and their sites in those needn't be alike. r²SCAN+rVV10's segregation energies, against 4 estimated from annealed surfaces (Y in ZrO2 and Al2O3, Ca in MgO and Mg in Al2O3): 143% off on average (our mark is 50%), and 3 are too large in size; 4 of 4 have the right sign. This missed our marks. Their trends across dopants, and the solution energies, are unchecked. A search with twice the effort, from another seed, found a lower form, by over 0.05 eV a cell, in 3 of 35 of the dopants' depths that keep their phase. The largest gain was 1.05 eV a cell, or 70% of their mean solution energy."], "members": [{"member": "monoclinic (P2₁/c), (-111)", "r²SCAN+rVV10": -0.73, "r²SCAN": -0.663, "PBEsol": -0.744, "LDA": -0.973, "one-shot HSE06": -0.679}, {"member": "tetragonal (P4₂/nmc), (101)", "note": "Its record lists doubts.", "r²SCAN+rVV10": -1.636, "r²SCAN": -1.514, "PBEsol": -1.691, "LDA": -2.111, "one-shot HSE06": -1.568}], "agreement": {"margin": 0.03, "all methods": {"on_each_member's_sign": {"agree": 2, "disagree": 0}, "on_each_pair's_order": {"agree": 1, "disagree": 0}}, "r²SCAN against r²SCAN+rVV10": {"on_each_member's_sign": {"agree": 2, "disagree": 0}, "on_each_pair's_order": {"agree": 1, "disagree": 0}, "mean_difference": 0.0945, "mean_absolute_difference_as_percent_of_the_mean_size": 8.0, "mean_absolute_difference_in_changes_between_members_as_percent_of_their_mean_size": 6.1}, "PBEsol against r²SCAN+rVV10": {"on_each_member's_sign": {"agree": 2, "disagree": 0}, "on_each_pair's_order": {"agree": 1, "disagree": 0}, "mean_difference": -0.0345, "mean_absolute_difference_as_percent_of_the_mean_size": 2.9, "mean_absolute_difference_in_changes_between_members_as_percent_of_their_mean_size": 4.5}, "LDA against r²SCAN+rVV10": {"on_each_member's_sign": {"agree": 2, "disagree": 0}, "on_each_pair's_order": {"agree": 1, "disagree": 0}, "mean_difference": -0.359, "mean_absolute_difference_as_percent_of_the_mean_size": 30.3, "mean_absolute_difference_in_changes_between_members_as_percent_of_their_mean_size": 25.6}, "one-shot HSE06 against r²SCAN+rVV10": {"on_each_member's_sign": {"agree": 2, "disagree": 0}, "on_each_pair's_order": {"agree": 1, "disagree": 0}, "mean_difference": 0.0595, "mean_absolute_difference_as_percent_of_the_mean_size": 5.0, "mean_absolute_difference_in_changes_between_members_as_percent_of_their_mean_size": 1.9}}}, {"quantity": "the change in the top's vacuum level over the bottom's, with the dopants in the top layer, in eV", "methods_and_checks": ["Single points, in VASP unless another code is named, on r²SCAN+rVV10 structures that the learned potential PET-MAD searched, at 0 K with static nuclei. One-shot HSE06 is HSE06's energy and levels on r²SCAN+rVV10's orbitals, without self-consistency. Each member is in the lowest form that was found to keep its phase and its dopants' depth, and their sites in those needn't be alike. It hasn't been checked against measurements. A search with twice the effort, from another seed, found a lower form, by over 0.05 eV a cell, in 3 of 35 of the dopants' depths that keep their phase. The largest gain was 1.05 eV a cell, or 70% of their mean solution energy. With hydrogen on the faces, the levels depend on which of several nearly tied arrangements is lowest. In 33 of our first 94 watered films with several forms, those within 0.1 eV of each other differed by over 0.5 eV in the vacuum's step, and by up to 1.9 eV, or 30% of an ionisation energy. A doped film often has several nearly tied forms, and which is lowest can change the vacuum's step by 1 eV, or as much as its whole size."], "members": [{"member": "monoclinic (P2₁/c), (-111)", "r²SCAN+rVV10": -0.68, "r²SCAN": -0.68, "PBEsol": -0.63, "LDA": -0.61}, {"member": "tetragonal (P4₂/nmc), (101)", "note": "Its record lists doubts.", "r²SCAN+rVV10": -0.52, "r²SCAN": -0.52, "PBEsol": -0.47, "LDA": -0.45}], "agreement": {"margin": 0.05, "all methods": {"on_each_member's_sign": {"agree": 2, "disagree": 0}, "on_each_pair's_order": {"agree": 1, "disagree": 0}}, "r²SCAN against r²SCAN+rVV10": {"on_each_member's_sign": {"agree": 2, "disagree": 0}, "on_each_pair's_order": {"agree": 1, "disagree": 0}, "mean_difference": 0.0, "mean_absolute_difference_as_percent_of_the_mean_size": 0.0, "mean_absolute_difference_in_changes_between_members_as_percent_of_their_mean_size": 0.0}, "PBEsol against r²SCAN+rVV10": {"on_each_member's_sign": {"agree": 2, "disagree": 0}, "on_each_pair's_order": {"agree": 1, "disagree": 0}, "mean_difference": 0.05, "mean_absolute_difference_as_percent_of_the_mean_size": 8.3, "mean_absolute_difference_in_changes_between_members_as_percent_of_their_mean_size": 0.0}, "LDA against r²SCAN+rVV10": {"on_each_member's_sign": {"agree": 2, "disagree": 0}, "on_each_pair's_order": {"agree": 1, "disagree": 0}, "mean_difference": 0.07, "mean_absolute_difference_as_percent_of_the_mean_size": 11.7, "mean_absolute_difference_in_changes_between_members_as_percent_of_their_mean_size": 0.0}}}]}